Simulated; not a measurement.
{"formula": "HgPSe2S", "space_group": "P-1", "property": "band gap", "method": {"name": "HSE06, without phonons or spin–orbit coupling, but for the values that name the coupling", "program": "dft", "known_error": "In our tests on 150 semiconductors to which it gave 1 to 4 eV, HSE06 missed the measured gap by 0.3 eV on average, and was up to about 1 eV too narrow in ionic ones."}, "notes": ["HSE06's band edges were sought on its k-mesh, at points where the ground state's bands lie at or near their edges, and where its own levels pointed to a narrower gap. So a place that symmetry doesn't fix is usually taken from those bands, and is only rough.", "The change that spin–orbit coupling makes to the gap is from HSE06 made self-consistent with it.", "Coordinates of k are in the reciprocal axes of the conventional cell."], "caution": "The crystal's structure or ground state is in some doubt; see the notes after the results.", "structure": {"cell": {"a": 6.336, "b": 6.812, "c": 7.271, "alpha": 97.77, "beta": 104.84, "gamma": 117.86}, "sites": [["Hg", "2i", 0.1453, 0.2873, 0.5082], ["P", "2i", 0.4397, 0.9426, 0.3299], ["Se", "2i", 0.2615, 0.7776, 0.7439], ["Se", "2i", 0.5761, 0.3914, 0.7526], ["S", "2i", 0.1013, 0.9012, 0.2005]], "relaxed_in": "r²SCAN+rVV10", "starting_structure": "a calculated one from the Open Quantum Materials Database"}, "values": {"band_gap_eV": 2.14, "gap_type": "indirect", "valence_top_at": "zone-boundary point k = (0, 0, 0.5)", "conduction_bottom_at": "Γ", "least_direct_gap_eV": 2.54, "least_direct_gap_at": "near k = (−0.03, 0.09, 0.07)", "band_gap_with_spin_orbit_eV": 2.14, "least_direct_gap_with_spin_orbit_eV": 2.54}, "ground_state": {"method": "r²SCAN+rVV10", "program": "dft", "energy_above_hull_meV_per_atom": 0, "band_gap_eV": 1.64, "band_gap_with_spin_orbit_eV": 1.63, "magnetic_order": "none"}, "notes_on_the_results": {"notes": ["The remaining notes are on the crystal's structure and ground state.", "The crystal's relaxation moved far from the starting structure."]}, "run_times": {"this_property": ["HSE06 single point with band energies, 2 runs (10 atoms): 7 s (18 k-points, bands at 1 k-point) and 16 s (48 k-points, bands at 9 k-points) on 16 vCPUs (AMD EPYC).", "HSE06+SOC single point with band energies (10 atoms, 18 k-points, bands at 1 k-point): 81 s on 16 vCPUs (Intel Xeon).", "Together these used 28 vCPU-minutes."]}}